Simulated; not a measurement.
{"formula": "YAgZnF6", "space_group": "P-31c", "property": "orbital make-up of the electronic states", "method": {"name": "r²SCAN, with Löwdin's projections of the states", "program": "our DFT code", "known_error": "In our tests on 61 crystals, our DFT code and VASP agreed within 0.05 eV on a centre and 1 point on a share nine times in ten, but another choice of orbitals often changes a share by 10 to 60% of itself, and typically moves a centre by 0.1 eV, or by 0.3 for an early metal's d and 0.7 for a metal's p."}, "notes": ["Our DFT code projects the states on free atoms' orbitals, made orthogonal by Löwdin's method, and our own script averages over energy, so counts and shares are approximate.", "A shell's centre is the mean energy of the middle 80% of its filled states, over all its element's atoms, and its marks are the means around their 10% and 90% points. Its count includes its share of the bonds, so a formally empty shell has one too.", "What a shell has below the lowest energy that is counted, as in the 2s bands of N, O and F, is left out, so its count can be short.", "In our tests against measurement (in arXiv:1505.05245 and arXiv:2007.11150), r²SCAN put the d states of Zn and Cd 1.6 to 3.2 eV too high.", "Energies are from the valence-band top, and states are counted down to −12 eV, or −17 for Zn 3d. A shell may have gaps between its marks, so its centre is a mean and needn't be a level. Weight in a distant band can pull a mark far out, and the centre too.", "The shares of the highest filled and the lowest empty state are means over any states that are degenerate with them. Those within 0.3 eV can differ, since a flatter band nearby can outweigh that state.", "The d shell of Y is wide enough to take in part of the neighbours' states, so its weight in the filled states can be too high.", "The remaining notes are on the crystal's structure and ground state.", "r²SCAN puts Cu's and Ag's filled d levels too high, so such a compound's gap is typically 1 to 2 eV too narrow, and can close."], "caution": "Some of these results are doubtful; see the notes after them.", "structure": {"cell": {"a": 5.696, "c": 9.61}, "sites": [["Ag", "2b", 0, 0, 0], ["Y", "2c", "1/3", "2/3", 0.25], ["Zn", "2d", "2/3", "1/3", 0.25], ["F", "12i", 0.0195, 0.3768, 0.637]], "relaxed_in": "r²SCAN", "starting_structure": "a calculated one from the Alexandria database"}, "values": {"filled_shells": {"Ag 4d": {"electrons_per_atom": 10.0, "centre_eV": -0.57, "lower_mark_eV": -1.9, "upper_mark_eV": -0.1}, "Y 4d": {"electrons_per_atom": 0.9, "centre_eV": -4.63, "lower_mark_eV": -5.9, "upper_mark_eV": -3.1}, "Zn 3d": {"electrons_per_atom": 10.0, "centre_eV": -4.43, "lower_mark_eV": -5.8, "upper_mark_eV": -2.3}, "F 2p": {"electrons_per_atom": 5.7, "centre_eV": -3.99, "lower_mark_eV": -5.6, "upper_mark_eV": -2.7}}, "shares_within_0.3_eV_of_the_valence_band_top_percent": {"Ag 4d": 84, "F 2p": 14, "Zn 3d": 1, "the rest": 1}, "shares_within_0.3_eV_of_the_conduction_band_bottom_percent": {"F 2p": 3, "Y 4d": 1, "the rest": 96}, "shares_of_the_highest_filled_state_percent": {"Ag 4d": 80, "F 2p": 18, "Zn 3d": 1, "the rest": 1}, "shares_of_the_lowest_empty_state_percent": {"F 2p": 2, "Y 4d": 1, "the rest": 98}}, "ground_state": {"method": "r²SCAN", "program": "our DFT code", "energy_above_hull_meV_per_atom": 118, "magnetic_order": "none"}, "notes_on_the_results": {"notes": ["The rest of the states lies in shells that aren't named, such as most elements' outer s, or in no orbital, as between the atoms. At the conduction-band bottom it is so large that the named shells are a poor description. Most metals' empty p shells aren't projected on, so their neighbours' counts and shares take in part of that weight."]}, "run_times": {"this_property": ["Our DFT code, r²SCAN single point with density of states (18 atoms, 75 k-points, 726-point k-mesh for the density of states): 16 s on 16 vCPUs (AMD EPYC)."]}}